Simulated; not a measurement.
{"formula": "TiN", "space_group": "Fm-3m", "property": "relaxed structure and ground state", "method": {"name": "r²SCANh", "program": "dft", "in_general": "The crystal is relaxed with density functional theory in a plane-wave PAW code, using r²SCANh, a hybrid of r²SCAN with a tenth of exact exchange, with spin. DFT starts from a learned potential's guess (PET-MAD or PET-OMat) where that lies near the starting structure, and from the starting structure too where the guess goes far. A few collinear magnetic orders are tried wherever a moment survives, and the relaxation keeps the starting symmetry unless such an order lowers it. All this is at 0 K, for perfectly ordered crystals, without zero-point energy, spin–orbit coupling, a Hubbard U or long-range dispersion forces. Here r²SCAN relaxes each crystal first and searches its magnetic orders. r²SCANh then relaxes it again on a coarser k-mesh, and its energy is corrected to the usual mesh by the change that r²SCAN shows between the two. That leaves an error of about 2 meV per atom in an insulator, and up to 20 in a metal. Where both functionals give a crystal no moments and a gap of over 0.15 eV, and r²SCAN shows that the coarser mesh displaces its structure, that is corrected in the same way."}, "notes": ["r²SCANh began from r²SCAN's result, and ran on a coarser k-mesh. Its energy is corrected to the usual mesh by the change that r²SCAN shows between the two, which in a metal leaves it uncertain by 5 to 20 meV per atom."], "values": {"volume_Å3_per_atom": 9.39, "density_g_per_cm3": 5.47, "formation_energy_eV_per_atom": -1.934, "band_gap_eV": 0.0, "magnetic_order": "none"}, "structure": {"cell": {"a": 4.22}, "sites": [["Ti", "4a", 0, 0, 0], ["N", "4b", 0.5, 0.5, 0.5]], "relaxed_in": "r²SCANh", "starting_structure": "a measured one from the Crystallography Open Database", "before_relaxation": {"space_group": "Fm-3m", "cell": {"a": 4.238}, "sites": [["Ti", "4a", 0, 0, 0], ["N", "4b", 0.5, 0.5, 0.5]]}}, "measured": ["Measured at an unlisted temperature: a = 4.238 Å (Acta Chemica Scandinavica, 1954; COD 1100036). The relaxed volume is 1.3% smaller."], "notes_on_the_results": {"notes": ["Relaxed TiN: space group Fm-3m, 2 atoms in the primitive cell, 9.39 Å³ per atom, 5.47 g/cm³", "Neighbours: Ti has 6 N at 2.11 Å and 12 Ti at 2.98 Å [TiN₆ octahedron]. N has 6 Ti at 2.11 Å.", "Formation energy: −1.934 eV per atom, from ω-Ti (space group P6/mmm, ferrimagnetic in the lowest state that our search found in r²SCANh, unlike the real metal; r²SCANh puts this form 41 meV per atom lower than hcp Ti) and N₂ molecules.", "Magnetism: no moments. No lower state with moments came from a search in r²SCAN, or from a start with high spins in r²SCANh.", "r²SCAN had relaxed the crystal to 9.48 Å³ per atom.", "Band gap (r²SCANh): none, so it is a metal."]}, "run_times": {"this_calculation": ["r²SCAN single point, 6 runs (2 atoms): from 1 s (14×14×14 k-mesh, light settings) to 3 s (22×22×22 k-mesh) on 4 vCPUs (Intel Xeon), summing to 14 s.", "r²SCAN relaxation, 2 runs (2 atoms): 4 s (17×17×17 k-mesh, 4 steps) and 5 s (22×22×22 k-mesh, 3 steps) on 4 vCPUs.", "r²SCAN+U single point, 10 runs: from 2 s (2 atoms, 14×14×14 k-mesh, light settings) to 61 s (4 atoms, 1,323 k-points, spin-polarised) on 4 vCPUs (Intel Xeon), summing to 3.0 min.", "r²SCAN+U search for the lowest filling of the orbitals (2 atoms, 5×5×5 k-mesh, spin-polarised, light settings): 10 s on 4 vCPUs (Intel Xeon).", "r²SCANh single point, 7 runs: from 31 s (2 atoms, 14×14×14 k-mesh) to 16 min (4 atoms, 1,372 k-points, spin-polarised) on 16 vCPUs, summing to 38 min.", "PBEsol+U single point, 7 runs (spin-polarised): from 2 s (2 atoms, 5×5×5 k-mesh) to 5 s (4 atoms, 64 k-points) on 4 vCPUs (Intel Xeon), summing to 22 s.", "PBEsol+U search for the lowest filling of the orbitals, 2 runs (spin-polarised, light settings): 12 s (2 atoms, 5×5×5 k-mesh) and 20 s (4 atoms, 64 k-points) on 4 vCPUs (Intel Xeon).", "r²SCANh single point, with its SCF unconverged, 2 runs (2 atoms, 14×14×14 k-mesh, spin-polarised): 11 to 22 s each on 16 vCPUs.", "r²SCANh relaxation (2 atoms, 14×14×14 k-mesh, 4 steps): 2.2 min on 16 vCPUs (AMD EPYC).", "Together these used 11 vCPU-hours."]}}